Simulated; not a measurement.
{"formula": "RaSrMgWO6", "space_group": "F-43m", "property": "spin–orbit splittings at the band edges", "method": {"name": "r²SCAN with spin–orbit coupling", "program": "dft", "known_error": "In our tests on 11 semiconductors with no atom heavier than tellurium, r²SCAN's split-off energies were typically 5% under the measured ones (in Carrier and Wei, arXiv:cond-mat/0403409), while its gaps are usually too narrow, and its spin splittings have had only one test against measurement (Sakano et al., arXiv:1205.3005)."}, "notes": ["The bands, and so the gap, were made self-consistent with spin–orbit coupling, with no atom moved.", "The remaining notes are on the crystal's structure and ground state.", "Nearly all the compounds of Ra from which the hull is built are copies of like elements' compounds, so a missing competing phase is likelier than usual.", "In a wide-gap oxide of Ti, V, Nb, Ta, Mo or W, the gap in r²SCAN is typically 0 to 15% below the measured edge of absorption, by our tests."], "structure": {"cell": {"a": 8.089}, "sites": [["Ra", "4a", 0, 0, 0], ["Sr", "4b", 0.5, 0.5, 0.5], ["Mg", "4c", 0.25, 0.25, 0.25], ["W", "4d", 0.75, 0.75, 0.75], ["O", "24g", 0.5115, 0.25, 0.25]], "relaxed_in": "r²SCAN", "starting_structure": "a guess, made by putting other elements into another crystal's structure, with its cell estimated from like compounds, by learned potentials and a fit to DFT's volumes"}, "values": {"r²SCAN_gap_without_the_coupling_eV": 3.33, "r²SCAN_gap_with_the_coupling_eV": 3.31, "valence_top_at": "Γ", "conduction_bottom_at": "X", "valence_spin_splitting_meV": 0, "conduction_spin_splitting_meV": 0, "conduction_spin_splitting_coefficient_α_eV_Å": "under 0.05"}, "ground_state": {"method": "r²SCAN", "program": "dft", "energy_above_hull_meV_per_atom": 23, "magnetic_order": "none"}, "notes_on_the_results": {"notes": ["Without the coupling, the valence edge at Γ is a threefold level. With it, the second pair of levels there lies under 1 meV lower than the first, and the third 18 meV lower. The closest fit to one threefold level has a split-off energy of 18 meV. That doesn't count as a value, since without the coupling another level lies only 299 meV beyond it, and may be among those pairs.", "Without the coupling, the conduction edge isn't a threefold level that lies clear of the other bands, so it gets no split-off energy.", "Spins at the valence edge: the band's two branches lie within 1 meV of each other. At Γ the level is fourfold, or nearly, so no one linear coefficient describes it.", "Spins at the conduction edge: the band's two branches lie within 1 meV of each other. Near X they have no splitting that is linear in k, or one with a coefficient under 0.05 eV Å."]}, "run_times": {"this_property": ["r²SCAN+SOC single point with band energies (10 atoms, 4×4×4 k-mesh, with a search for the band edges over many further k-points): 38 s on 16 vCPUs (Intel Xeon)."]}}